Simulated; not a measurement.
{"material": "amorphous SiO₂/largely crystalline HfO₂ with an oxide layer of 75% Ti and 25% Nb", "family": "dipole layers between amorphous silica and largely crystalline hafnia", "design": {"dopant": "Ti", "codopant": "Nb", "share": 25}, "added_cations_1e14_per_cm2": {"Nb": 1.81, "Ti": 5.44}, "method": "Learned potentials made this structure. NEP89 quenched the two films, and PET-MAD relaxed them, and then, with every mass set to 25 u, melted the middle of the stack at 5000 K, held it at 3200 K for 4.5 ps, cooled it to 1400 K in 9 ps and then to 100 K, and relaxed it. r²SCAN at 500 eV (PAW, Γ point, dipole correction) then relaxed it for up to 12 steps, towards 0.12 eV/Å. Atoms tagged 0 stayed where the potentials put them, and those tagged 2 moved as one body. The undoped stacks' and crystalline oxides' values were calculated beforehand in the DFT code, with the same PAW files. A threshold shift is the vacuum step of a blank, which is the same stack with a layer of HfO₂, less this stack's.", "check_against_measurements": "This method missed its check: for six elements, differences between mean shifts were 0.32 V off, where 0.25 was allowed and predicting no change gives 0.44. That supports a large change's direction, and not its size. The other quantities are unchecked. No measured shift was compared for Nb. Measured with Ti alone, in other stacks: about +0.25 V for 1 nm of its oxide (Maeng et al., Applied Physics Letters 96, 082905, 2010).", "limits": "There is no silicon channel, gate metal or fixed charge, and the layer was put at the interface by hand. The potentials have no explicit long-range electrostatics. PET-MAD's energies favour large dipoles more than r²SCAN's do, so it probably exaggerates differences between layers. The slab's free faces can set its gap. The melt's height is fixed by an assumed volume for each oxide, which the added thickness mostly repeats.", "note": "This is one small glass. Its step scatters from glass to glass by 0.6 to 1.2 V, depending on the layer, so only the mean of many is a prediction. A state's shares are as the DFT code divides it among the atoms, and another division would give other shares.", "zero_of_the_shifts": "The blank only adds HfO₂ to HfO₂, which should shift nothing, yet its vacuum step lies 0.26 ± 0.05 V from that of the stack with no layer, for an unknown cause. So the zero of these shifts is unsure by about that much, and those from the blank were mostly more negative than the measured ones. This layer's mean shift is negative from the blank and positive from the stack with no layer, so the calculation doesn't show which way it moves a threshold.", "threshold_shift_of_all_cells_V": {"mean": -0.107, "standard_error": 0.066, "cells": 125, "mean_from_the_stack_with_no_layer": 0.155}, "r2SCAN": {"vacuum_step_hafnia_less_silica_eV": -1.486, "slab_gap_eV": 3.069, "highest_filled_state_shares": {"O": 0.96, "Si": 0.0, "Hf": 0.04, "Ti": 0.0, "Nb": 0.0}, "lowest_empty_state_shares": {"O": 0.24, "Si": 0.0, "Hf": 0.07, "Ti": 0.69, "Nb": 0.0}, "threshold_shift_V": -0.175, "largest_force_left_eV_per_angstrom": 0.085, "dopants": {"Nb": {"effective_coordination_number": 4.45, "oxygen_bond_angstrom": 1.902, "share_of_its_oxygens_on_Si": 0.6, "share_of_its_oxygens_on_Hf": 0.5}, "Ti": {"effective_coordination_number": 4.08, "oxygen_bond_angstrom": 1.844, "share_of_its_oxygens_on_Si": 0.19, "share_of_its_oxygens_on_Hf": 0.67}}, "Si_O_Si_bridges": 43, "oxygens_on_one_Si": 10, "O_O_bonds": 0}, "structure_from_the_learned_potentials": {"cell_angstrom": [10.5, 10.5, 29.0], "elements": "O O O O O O Si O O O O Si O Si O O O O O O Si Si O O O Si O O Si Si O O Si O O O Si Si O O O Si O Si O Si O O O O O Si Si Si O O Si Si O Si O Si O Si O O O Si O O O Si O Hf Hf O O Hf O Hf Hf O O Hf O O Hf O O O O O Hf Hf Hf O O O O O O Hf O Hf O O O Hf O Hf O Hf Hf Hf O O Hf O O O O O O Hf O O O O O O O O Hf O O O Hf Hf O O Hf Hf O O O Ti O O O O O O Nb Ti O O Ti O O O Ti O O O O Ti Nb Ti O", "tags": "0111001010010010101010111001010000101100101101000110011100100100110111011222112211222222211111112221222212221112211111212111122211211221212221111111111111111111111111111", "positions_angstrom": [[5.513, 0.102, 5.475], [9.807, 0.759, 9.935], [8.501, 3.318, 13.079], [6.462, 6.831, 10.022], [1.048, 9.253, 6.238], [4.401, 6.578, 8.363], [4.313, 3.425, 9.624], [0.268, 1.223, 5.434], [5.547, 10.213, 12.151], [9.171, 1.807, 7.42], [7.974, 6.078, 5.306], [6.627, 0.701, 11.439], [6.774, 4.021, 6.284], [9.333, 6.546, 8.047], [8.084, 0.255, 11.931], [2.059, 8.61, 8.552], [10.093, 9.202, 11.621], [5.366, 3.629, 8.365], [9.176, 6.59, 9.644], [2.837, 3.448, 8.925], [5.257, 7.597, 9.262], [8.251, 4.642, 6.084], [4.412, 4.584, 10.813], [0.062, 6.606, 12.281], [6.596, 2.332, 11.61], [6.03, 10.327, 8.489], [4.247, 4.987, 6.321], [6.528, 0.334, 9.887], [10.263, 1.562, 8.572], [2.655, 8.793, 10.059], [8.074, 7.434, 7.492], [4.642, 2.486, 6.066], [9.298, 1.867, 5.8], [9.106, 3.44, 5.362], [3.329, 1.303, 12.822], [2.879, 0.58, 5.974], [5.399, 8.928, 13.188], [1.438, 6.238, 11.53], [4.71, 0.629, 7.948], [7.489, 8.835, 5.379], [0.85, 3.603, 14.006], [4.408, 0.924, 6.358], [1.891, 7.644, 10.889], [3.005, 1.312, 11.234], [7.22, 0.104, 7.435], [7.317, 3.724, 12.071], [5.75, 8.758, 8.252], [9.016, 5.047, 7.473], [2.831, 7.26, 6.418], [1.791, 2.387, 11.03], [2.566, 10.32, 10.653], [1.318, 0.357, 6.354], [1.547, 7.996, 7.144], [1.513, 3.515, 9.885], [2.497, 5.789, 12.67], [1.27, 5.013, 10.473], [7.268, 7.373, 6.059], [4.265, 6.544, 6.741], [8.158, 7.297, 11.899], [5.257, 3.793, 6.753], [1.049, 0.831, 7.891], [7.893, 6.326, 10.623], [5.643, 7.14, 6.099], [7.098, 10.354, 5.823], [4.27, 1.958, 10.397], [4.224, 8.372, 10.23], [0.276, 7.023, 7.427], [9.637, 0.266, 11.491], [7.866, 4.715, 10.885], [0.214, 3.052, 9.062], [8.124, 0.929, 5.162], [9.58, 7.884, 12.434], [7.416, 2.183, 17.676], [0.409, 1.818, 23.408], [0.41, 7.073, 23.406], [5.662, 2.971, 23.829], [9.792, 1.44, 15.596], [5.68, 8.713, 18.342], [9.163, 8.223, 23.831], [9.16, 9.658, 22.302], [0.374, 5.473, 19.619], [9.143, 9.911, 20.226], [2.154, 8.221, 23.832], [7.409, 7.074, 23.411], [7.409, 0.569, 21.821], [3.909, 0.569, 21.819], [2.16, 4.407, 22.309], [5.66, 8.222, 23.838], [9.16, 5.78, 23.779], [5.794, 4.891, 20.16], [7.476, 6.283, 15.011], [2.179, 4.522, 20.142], [5.342, 2.485, 17.276], [2.162, 3.103, 18.231], [7.402, 0.984, 19.531], [9.57, 6.959, 19.365], [7.413, 3.295, 22.014], [3.91, 5.82, 21.824], [0.413, 5.812, 21.826], [7.156, 7.662, 19.189], [0.411, 3.286, 22.017], [3.909, 7.071, 23.41], [5.657, 0.531, 23.776], [2.158, 9.656, 22.301], [3.569, 9.417, 17.873], [0.409, 8.536, 22.008], [2.162, 5.779, 23.78], [5.661, 4.412, 22.305], [1.576, 8.622, 16.36], [3.963, 5.453, 19.6], [0.304, 9.713, 18.236], [5.659, 9.659, 22.307], [9.163, 4.409, 22.308], [9.457, 2.532, 17.327], [1.904, 6.563, 18.654], [9.129, 4.575, 20.251], [2.219, 4.949, 14.942], [5.451, 9.795, 20.1], [2.158, 2.968, 23.837], [8.98, 3.757, 15.733], [3.91, 3.294, 22.02], [3.138, 6.412, 16.111], [5.944, 3.954, 16.107], [3.741, 0.541, 19.69], [4.484, 7.056, 18.537], [9.158, 0.528, 23.775], [3.91, 8.542, 22.022], [0.409, 0.562, 21.823], [2.126, 1.877, 19.952], [9.272, 1.803, 19.335], [7.408, 5.821, 21.827], [4.074, 3.934, 18.316], [7.604, 5.777, 19.667], [9.16, 2.97, 23.834], [5.658, 5.78, 23.779], [4.935, 1.403, 15.602], [7.41, 1.825, 23.404], [0.459, 0.62, 19.733], [7.409, 8.543, 22.02], [2.158, 0.526, 23.773], [3.908, 1.821, 23.405], [9.035, 8.71, 18.592], [2.149, 9.858, 20.207], [0.574, 6.188, 15.325], [0.846, 1.506, 17.732], [3.746, 0.653, 14.491], [10.319, 1.204, 12.647], [4.22, 9.425, 14.186], [5.515, 1.723, 19.29], [0.256, 4.014, 18.202], [6.257, 4.699, 12.798], [6.842, 8.87, 13.886], [4.558, 5.508, 12.57], [2.839, 7.509, 17.417], [7.413, 10.013, 18.213], [9.542, 8.274, 14.026], [7.544, 8.022, 15.313], [2.178, 0.508, 15.452], [2.302, 3.613, 16.302], [7.752, 5.174, 17.804], [0.105, 7.824, 15.515], [6.24, 8.325, 16.476], [9.106, 8.119, 16.586], [3.374, 1.386, 17.788], [4.081, 4.706, 14.118], [7.493, 4.795, 16.074], [9.932, 2.497, 14.052], [1.963, 10.457, 17.108], [4.998, 7.386, 12.704]]}, "structure_after_r2SCAN": {"cell_angstrom": [10.5, 10.5, 29.0], "elements": "O O O O O O Si O O O O Si O Si O O O O O O Si Si O O O Si O O Si Si O O Si O O O Si Si O O O Si O Si O Si O O O O O Si Si Si O O Si Si O Si O Si O Si O O O Si O O O Si O Hf Hf O O Hf O Hf Hf O O Hf O O Hf O O O O O Hf Hf Hf O O O O O O Hf O Hf O O O Hf O Hf O Hf Hf Hf O O Hf O O O O O O Hf O O O O O O O O Hf O O O Hf Hf O O Hf Hf O O O Ti O O O O O O Nb Ti O O Ti O O O Ti O O O O Ti Nb Ti O", "tags": "0111001010010010101010111001010000101100101101000110011100100100110111011222112211222222211111112221222212221112211111212111122211211221212221111111111111111111111111111", "positions_angstrom": [[5.513, 0.102, 5.475], [9.794, 0.707, 9.894], [8.608, 3.196, 12.922], [6.467, 6.805, 9.992], [1.048, 9.253, 6.238], [4.401, 6.578, 8.363], [4.314, 3.379, 9.602], [0.268, 1.223, 5.434], [5.586, 10.12, 12.172], [9.171, 1.807, 7.42], [7.974, 6.078, 5.306], [6.645, 0.627, 11.451], [6.774, 4.021, 6.284], [9.333, 6.546, 8.047], [8.11, 0.192, 11.922], [2.059, 8.61, 8.552], [10.048, 9.076, 11.505], [5.366, 3.629, 8.365], [9.174, 6.559, 9.64], [2.837, 3.448, 8.925], [5.264, 7.594, 9.257], [8.251, 4.642, 6.084], [4.454, 4.519, 10.796], [0.097, 6.529, 12.252], [6.587, 2.254, 11.605], [6.03, 10.327, 8.489], [4.247, 4.987, 6.321], [6.528, 0.282, 9.899], [10.263, 1.562, 8.572], [2.664, 8.77, 10.053], [8.074, 7.434, 7.492], [4.642, 2.486, 6.066], [9.298, 1.867, 5.8], [9.106, 3.44, 5.362], [3.363, 1.218, 12.767], [2.879, 0.58, 5.974], [5.449, 8.781, 13.154], [1.491, 6.204, 11.524], [4.71, 0.629, 7.948], [7.489, 8.835, 5.379], [0.897, 3.416, 13.905], [4.408, 0.924, 6.358], [1.92, 7.618, 10.89], [3.002, 1.274, 11.196], [7.22, 0.104, 7.435], [7.359, 3.634, 12.014], [5.75, 8.758, 8.252], [9.016, 5.047, 7.473], [2.831, 7.26, 6.418], [1.806, 2.372, 11.027], [2.542, 10.294, 10.626], [1.318, 0.357, 6.354], [1.547, 7.996, 7.144], [1.52, 3.498, 9.886], [2.557, 5.754, 12.652], [1.305, 4.997, 10.458], [7.268, 7.373, 6.059], [4.265, 6.544, 6.741], [8.157, 7.158, 11.901], [5.257, 3.793, 6.753], [1.049, 0.831, 7.891], [7.878, 6.248, 10.587], [5.643, 7.14, 6.099], [7.098, 10.354, 5.823], [4.265, 1.909, 10.352], [4.238, 8.371, 10.231], [0.276, 7.023, 7.427], [9.645, 0.156, 11.428], [7.829, 4.63, 10.795], [0.206, 3.04, 9.085], [8.124, 0.929, 5.162], [9.583, 7.779, 12.371], [7.457, 1.904, 17.555], [0.463, 1.516, 23.262], [0.464, 6.771, 23.26], [5.716, 2.669, 23.683], [9.867, 1.218, 15.477], [5.742, 8.42, 18.217], [9.217, 7.92, 23.684], [9.214, 9.356, 22.156], [0.42, 5.186, 19.479], [9.194, 9.618, 20.086], [2.208, 7.918, 23.686], [7.463, 6.772, 23.265], [7.463, 0.267, 21.675], [3.963, 0.266, 21.673], [2.214, 4.105, 22.163], [5.714, 7.92, 23.692], [9.214, 5.478, 23.633], [5.846, 4.606, 20.014], [7.583, 6.063, 14.85], [2.225, 4.236, 19.992], [5.405, 2.248, 17.161], [2.208, 2.824, 18.112], [7.447, 0.686, 19.387], [9.625, 6.674, 19.242], [7.467, 2.993, 21.868], [3.964, 5.518, 21.678], [0.467, 5.509, 21.68], [7.213, 7.37, 19.057], [0.465, 2.984, 21.871], [3.963, 6.769, 23.264], [5.711, 0.229, 23.63], [2.212, 9.354, 22.155], [3.648, 9.144, 17.724], [0.464, 8.233, 21.862], [2.216, 5.476, 23.634], [5.715, 4.109, 22.159], [1.66, 8.371, 16.217], [4.015, 5.171, 19.469], [0.35, 9.408, 18.096], [5.713, 9.357, 22.161], [9.217, 4.107, 22.162], [9.494, 2.27, 17.205], [1.954, 6.261, 18.485], [9.182, 4.278, 20.104], [2.268, 4.714, 14.846], [5.523, 9.515, 19.963], [2.212, 2.666, 23.691], [9.009, 3.503, 15.601], [3.964, 2.992, 21.874], [3.236, 6.184, 15.971], [5.988, 3.743, 16.009], [3.801, 0.266, 19.559], [4.529, 6.784, 18.431], [9.212, 0.226, 23.628], [3.964, 8.24, 21.875], [0.463, 0.26, 21.677], [2.18, 1.584, 19.832], [9.323, 1.502, 19.193], [7.462, 5.519, 21.68], [4.122, 3.66, 18.191], [7.659, 5.483, 19.529], [9.214, 2.668, 23.688], [5.712, 5.478, 23.633], [5.006, 1.193, 15.485], [7.464, 1.523, 23.258], [0.509, 0.319, 19.59], [7.463, 8.24, 21.874], [2.212, 0.224, 23.627], [3.963, 1.519, 23.259], [9.08, 8.417, 18.466], [2.212, 9.558, 20.05], [0.618, 5.984, 15.209], [0.903, 1.216, 17.612], [3.792, 0.478, 14.387], [10.4, 1.028, 12.577], [4.233, 9.236, 14.129], [5.564, 1.452, 19.172], [0.3, 3.729, 18.059], [6.33, 4.598, 12.798], [6.892, 8.749, 13.856], [4.608, 5.358, 12.548], [2.91, 7.243, 17.296], [7.466, 9.726, 18.059], [9.579, 8.179, 13.957], [7.601, 7.788, 15.217], [2.223, 0.298, 15.334], [2.366, 3.376, 16.197], [7.84, 4.91, 17.661], [0.166, 7.62, 15.395], [6.268, 7.982, 16.36], [9.161, 7.833, 16.475], [3.431, 1.111, 17.664], [4.081, 4.384, 13.986], [7.543, 4.573, 15.926], [9.974, 2.323, 13.955], [2.03, 10.196, 16.969], [5.074, 7.246, 12.657]]}, "run_times": ["melt and quench of 2 cells with the learned potential PET-MAD, 64 runs (169 atoms): 2,472 to 5,498 s each on 4 vCPUs (AMD EPYC, Intel Xeon).", "r²SCAN relaxation, 127 runs (169 atoms): 113 to 826 s each on 16 vCPUs (AMD EPYC, Intel Xeon).", "HSE06 single point, 4 runs (169 atoms): 507 to 950 s each on 16 vCPUs (AMD EPYC, Intel Xeon)."]}